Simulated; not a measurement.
{"formula": "Sr3NiRu2O9", "space_group": "P-3m1", "property": "electric field gradients and quadrupole couplings", "method": {"name": "r²SCAN+U (U = 2.4 eV on Ni)", "program": "our DFT code", "known_error": "In our tests on 74 crystals, none a known magnet or with a U, 83 quadrupole couplings lay typically 10% from the measured ones, but small ones can be far off, and in four salts with nearly degenerate d orbitals Fe's Mössbauer splittings were mostly 1.6 to 3 times too large."}, "notes": ["The gradients are for atoms at rest. Vzz is the tensor's principal value of largest size. A coupling is the size of eQVzz/h, for the isotope's tabulated quadrupole moment Q (Stone, IAEA, INDC(NDS)-0833, 2021). A site's number counts its element's sites in the structure's order.", "The gradient at Ni is less sure than the known error says. In our repeats of gradients over 0.3 × 10²¹ V/m² that passed our other checks, our DFT code's and VASP's sizes differed by over a quarter at 17 of 48 sites of Ni and 12 of 44 of Ir, against 4% of all others.", "The gradients are those of the magnetic state, whose order, uneven filling of the orbitals or slight distortion can give a site a gradient or an asymmetry that the structure's symmetry forbids. Where it makes a site's atoms differ, the largest is given. An NQR line leaves out the hyperfine field of that order, which would split it.", "The remaining notes are on the crystal's structure and ground state.", "r²SCAN+U can choose the wrong magnetic order, or give one to a crystal that really has none."], "caution": "The crystal's structure or ground state is in some doubt; see the notes after the results.", "structure": {"cell": {"a": 5.55, "c": 6.813}, "sites": [["Sr", "1a", 0, 0, 0], ["Sr", "2d", "1/3", "2/3", 0.3403], ["Ni", "1b", 0, 0, 0.5], ["Ru", "2d", "1/3", "2/3", 0.8294], ["O", "3e", 0.5, 0, 0], ["O", "6i", 0.1706, 0.8294, 0.6723]], "relaxed_in": "r²SCAN+U (U = 2.4 eV on Ni)", "starting_structure": "a calculated one from the Alexandria database"}, "values": {"sites": {"Sr1": {"Vzz_1e21_V_per_m2": -1.14, "asymmetry": 0.0, "isotope": "87Sr", "quadrupole_coupling_size_MHz": 8.39, "highest_NQR_line_MHz": 1.4}, "Sr2": {"Vzz_1e21_V_per_m2": 0.73, "asymmetry": 0.0, "isotope": "87Sr", "quadrupole_coupling_size_MHz": 5.41, "highest_NQR_line_MHz": 0.902}, "Ni": {"Vzz_1e21_V_per_m2": 0.057, "asymmetry": 0.0, "isotope": "61Ni", "quadrupole_coupling_size_MHz": 0.223, "highest_NQR_line_MHz": 0.112}, "Ru": {"Vzz_1e21_V_per_m2": -0.78, "asymmetry": 0.0, "isotope": "101Ru", "quadrupole_coupling_size_MHz": 8.67, "highest_NQR_line_MHz": 2.6}, "O1": {"Vzz_1e21_V_per_m2": 9.09, "asymmetry": 0.0, "Vzz_axis": "towards a neighbouring Ru", "isotope": "17O", "quadrupole_coupling_size_MHz": 5.63, "highest_NQR_line_MHz": 1.69}, "O2": {"Vzz_1e21_V_per_m2": 9.41, "asymmetry": 0.01, "Vzz_axis": "along its bonds to Ni and Ru", "isotope": "17O", "quadrupole_coupling_size_MHz": 5.82, "highest_NQR_line_MHz": 1.75}}}, "ground_state": {"method": "r²SCAN+U", "program": "our DFT code", "energy_above_hull_meV_per_atom": 0, "magnetic_order": "antiferromagnetic"}, "notes_on_the_results": {"notes": ["By Löwdin's projections, O1's p orbital along the axis of Vzz holds 1.51 electrons, and the two across it 1.72 each on average; O2's p orbital along the axis of Vzz holds 1.51 electrons, and the two across it 1.73 each on average. These counts move charge from anions to cations, so they compare only between sites with like neighbours, and to about 0.03 electron. In our tests such counts followed large changes of a gradient, but not always those of about 10%.", "The remaining notes are on the crystal's structure and ground state.", "The crystal has moments on Ru, which has no U, and in our tests on such compounds the gap in r²SCAN+U was typically a third of HSE06's.", "The ground state leaves out spin–orbit coupling, which is strong on Ru, and can change or remove the moments, and with them the order and any gap."]}, "run_times": {"this_property": ["Our DFT code, r²SCAN+U single point with electric field gradients (30 atoms, 144 k-points, spin-polarised): 21 s on 16 vCPUs (AMD EPYC).", "Our DFT code, r²SCAN+U single point (30 atoms, 144 k-points, spin-polarised): 20 s on 16 vCPUs (Intel Xeon).", "Together these used 11 vCPU-minutes."]}}